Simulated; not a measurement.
{"formula": "YCuOS", "space_group": "P4/nmm", "property": "Seebeck coefficient against doping and temperature", "of": {"carriers": "holes"}, "method": {"name": "Boltzmann equation at a constant relaxation time, on r²SCAN's bands with spin–orbit coupling", "program": "The DFT code and BoltzTraP2 26.3.1", "known_error": "In our only tests with gaps over 1 eV in r²SCAN, on three oxides and TiCoSb, whose gaps reach 2.2 eV, it fell short of all 14 measured coefficients, typically by a third. Our checks add no k-points between the lines that a note describes, so a value can occasionally be off by several times what they show, above all where many bands cross near an edge, as in a supercell."}, "notes": ["Each mass is that of one parabolic band with as many holes and the same conductivity or Seebeck coefficient.", "The values without an axis are for grains of all orientations side by side.", "While one sign of carrier conducts, the coefficient depends on how the relaxation time changes with energy, and not on its length. The second set of values has scattering in proportion to the density of states, which in doped crystals missed measurements by more, nearly always falling short, and sometimes had the wrong sign.", "Doping only moves the Fermi level in the static crystal's bands, which is crude at 10²¹ per cm³. Phonon drag and polarons are left out, and whether the crystal can be so doped or so heated isn't calculated.", "The remaining notes are on the crystal's structure and ground state.", "r²SCAN puts Cu's and Ag's filled d levels too high, so such a compound's gap is typically 0.6 to 1.1 eV too narrow, and can close."], "caution": "Some of these results are doubtful; see the notes after them.", "values": {"net_doping_per_cm3": [1e+18, 1e+19, 1e+20, 1e+21], "seebeck_coefficient_microvolt_per_K": {"300 K": [624, 426, 236, 86], "600 K": [721, 523, 327, 146], "900 K": [771, 573, 375, 185]}, "seebeck_coefficient_with_scattering_by_density_of_states_microvolt_per_K": {"300 K": [544, 348, 164, 45], "600 K": [656, 458, 264, 104], "900 K": [717, 519, 323, 143]}, "seebeck_coefficient_by_axis_microvolt_per_K": {"a": {"300 K": [628, 431, 240, 89], "600 K": [724, 525, 329, 147], "900 K": [771, 573, 375, 184]}, "c": {"300 K": [590, 392, 200, 51], "600 K": [691, 493, 298, 138], "900 K": [767, 569, 373, 199]}}, "conductivity_over_relaxation_time_1e18_per_ohm_m_s": {"300 K": [0.02, 0.2, 1.9, 14], "600 K": [0.015, 0.15, 1.5, 13], "900 K": [0.013, 0.13, 1.2, 11]}, "conductivity_over_relaxation_time_by_axis_1e18_per_ohm_m_s": {"a": {"300 K": [0.026, 0.26, 2.5, 20], "600 K": [0.021, 0.21, 2.0, 18], "900 K": [0.017, 0.17, 1.7, 16]}, "c": {"300 K": [0.0066, 0.066, 0.6, 2.8], "600 K": [0.0038, 0.038, 0.36, 2.6], "900 K": [0.0029, 0.029, 0.28, 2.5]}}, "undoped_seebeck_coefficient_microvolt_per_K": {"900 K": -688}, "undoped_seebeck_coefficient_with_scattering_by_density_of_states_microvolt_per_K": {"900 K": -1063}, "undoped_seebeck_coefficient_by_axis_microvolt_per_K": {"a": {"900 K": -651}, "c": {"900 K": -890}}, "undoped_conductivity_over_relaxation_time_1e18_per_ohm_m_s": {"900 K": 4.4e-05}, "undoped_conductivity_over_relaxation_time_by_axis_1e18_per_ohm_m_s": {"a": {"900 K": 5.6e-05}, "c": {"900 K": 2e-05}}, "undoped_carriers_of_each_sign_per_cm3": {"900 K": 660000000000000.0}, "fermi_level_below_the_valence_band_top_eV": {"300 K": [-0.12, -0.06, 0.01, 0.11], "600 K": [-0.3, -0.18, -0.06, 0.09], "900 K": [-0.51, -0.34, -0.15, 0.05]}, "conductivity_mass_in_electron_masses": {"300 K": [1.4, 1.4, 1.5, 2.0], "600 K": [1.9, 1.9, 1.9, 2.2], "900 K": [2.2, 2.2, 2.3, 2.5]}, "seebeck_mass_in_electron_masses": {"300 K": [2.7, 2.8, 2.8, 3.0], "600 K": [2.9, 2.9, 2.9, 2.9], "900 K": [2.9, 2.9, 2.9, 2.8]}, "highest_power_factor_over_relaxation_time_1e10_W_per_m_K2_s": {"300 K": 13, "600 K": 28, "900 K": 39}, "doping_at_that_power_factor_per_cm3": {"300 K": 3e+20, "600 K": 8e+20, "900 K": 1e+21}, "seebeck_coefficient_at_that_power_factor_microvolt_per_K": {"300 K": 147, "600 K": 163, "900 K": 185}, "gap_of_these_bands_eV": 1.94}, "structure": {"origin_choice": 2, "cell": {"a": 3.809, "c": 8.348}, "sites": [["Y", "2c", 0.25, 0.25, 0.3636], ["Cu", "2a", 0.75, 0.25, 0], ["O", "2b", 0.75, 0.25, 0.5], ["S", "2c", 0.25, 0.25, 0.8262]], "relaxed_in": "r²SCAN", "starting_structure": "a calculated one from the Open Quantum Materials Database"}, "ground_state": {"method": "r²SCAN", "program": "dft", "energy_above_hull_meV_per_atom": 36, "magnetic_order": "none"}, "notes_on_the_results": {"notes": ["The bands have a gap of 1.94 eV, against a gap of 1.95 eV without spin–orbit coupling.", "Within 0.3 eV of their top, the valence bands have maxima at Γ (one valley) and at Γ (one valley, 0.02 eV lower).", "The sums count the calculated bands' states within 1.2 eV of the band edges, with BoltzTraP2's limit on the Fermi function's argument (fd._FD_XMAX) set to 60. For the second set, our script finds the mean squared velocity at each energy in bins of 0.005 meV, on up to eight randomly shifted k-meshes.", "BoltzTraP2 interpolated the bands from 303 k-points that symmetry leaves distinct, and misses further points near the edges by about 1 meV. The crystal's lattice planes lie up to 8.3 Å apart, so each k-point near a band edge was put on a line of 12 across the zone, at right angles to those planes. As a check, the sums were repeated with lines of half as many, and with a Fourier series that is smoother from one line to the next, each time with other random shifts. That changes the given tables of Seebeck coefficients and conductivities by 1% or less, with a coefficient's size taken as at least 86 μV/K and at most 500.", "The undoped values hang on the gap, and the coefficient above all on the assumption that electrons and holes have the same relaxation time. At 900 K they hold only for a perfect crystal, since a real one's defects can outnumber so few carriers. At 300 and 600 K so few carriers cross the gap that they aren't given.", "The highest power factor is sought among the dopings of 10¹⁷ to 10²¹ per cm³ that give the coefficient the carriers' own sign, and leave the Fermi level within 0.5 eV of the gap. At 900 K it is still rising at one of those limits."]}, "run_times": {"this_property": ["r²SCAN+SOC single point with band energies, 3 runs (8 atoms, 72 k-points): from 6 s (bands at 49 k-points) to 14 s (bands at 40 k-points) on 16 vCPUs, summing to 32 s.", "r²SCAN+SOC single point with band energies (8 atoms, 72 k-points, bands at 190 k-points): 1.7 min on 4 vCPUs (Intel Xeon).", "BoltzTraP2, band interpolation and Boltzmann transport, 3 runs (8 atoms, 7 bands): from 10 s (303 irreducible k-points) to 12 s (227 irreducible k-points) on 4 vCPUs (AMD EPYC), summing to 33 s.", "BoltzTraP2, band interpolation and search for valleys (8 atoms, 7 bands, 119 irreducible k-points): 2 s on 4 vCPUs (Intel Xeon).", "Together these used 18 vCPU-minutes."]}}